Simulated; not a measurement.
{"formula": "Be2B", "space_group": "Fm-3m", "property": "the elastic constants, and the bulk, shear and Young's moduli", "method": {"name": "small strains, starting from the crystal as relaxed in PBEsol", "program": "our DFT code", "run_in": "PBEsol", "as_run": ["Our DFT code strained the relaxed crystal, in PBEsol."], "in_general": "The cell is strained slightly along each independent direction, its atoms are relaxed, and the elastic constants are read from the stresses, in the ground state's own method and magnetic order. The moduli are Hill's means for a dense polycrystal at 0 K. They say how a perfect crystal gives at first, and nothing of when it yields or breaks. Our DFT code, VASP or ABINIT gives the forces and stresses, and our own scripts fit the constants to them. Outside our DFT code they also relax the atoms, and they correct VASP's stress for its cutoff."}, "notes": ["Our DFT code strained the relaxed crystal, in PBEsol."], "structure": {"cell": {"a": 4.553}, "sites": [["Be", "8c", 0.25, 0.25, 0.25], ["B", "4a", 0, 0, 0]], "relaxed_in": "PBEsol", "starting_structure": "a measured one from the Crystallography Open Database"}, "values": {"bulk_modulus_in_GPa": 149, "shear_modulus_in_GPa": 114, "Young's_modulus_in_GPa": 273}, "notes_on_the_results": {"notes": ["Elastic constants in GPa (atoms relaxed under strains of about 2%): C₁₁ = 266, C₁₂ = 90.9, C₄₄ = 136.", "A polycrystal, by Hill's mean: bulk modulus 149 GPa, shear modulus 114 GPa, Young's modulus 273 GPa, Poisson's ratio 0.20."]}, "run_times": {"this_calculation": ["Our DFT code, PBEsol relaxation in a fixed cell for the elastic constants, 2 runs (3 atoms, 23×23×23 k-mesh, 3 steps): 7 s each on 16 vCPUs (Intel Xeon)."]}}